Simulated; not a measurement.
{"formula": "InTa3O9", "space_group": "Pnma", "property": "orbital make-up of the electronic states", "method": {"name": "r²SCAN, with Löwdin's projections of the states", "program": "our DFT code", "known_error": "In our tests on 61 crystals, our DFT code and VASP agreed within 0.05 eV on a centre and 1 point on a share nine times in ten, but another choice of orbitals often changes a share by 10 to 60% of itself, and typically moves a centre by 0.1 eV, or by 0.3 for an early metal's d and 0.7 for a metal's p."}, "notes": ["Our DFT code projects the states on free atoms' orbitals, made orthogonal by Löwdin's method, and our own script averages over energy, so counts and shares are approximate.", "A shell's centre is the mean energy of the middle 80% of its filled states, over all its element's atoms, and its marks are the means around their 10% and 90% points. Its count includes its share of the bonds, so a formally empty shell has one too.", "What a shell has below the lowest energy that is counted, as in the 2s bands of N, O and F, is left out, so its count can be short.", "Energies are from the valence-band top, and states are counted down to −12 eV, or −17 for In 5s. A shell may have gaps between its marks, so its centre is a mean and needn't be a level. Weight in a distant band can pull a mark far out, and the centre too.", "The shares of the highest filled and the lowest empty state are means over any states that are degenerate with them. Those within 0.3 eV can differ, since a flatter band nearby can outweigh that state.", "The rest of the states lies in shells that aren't named, such as most elements' outer s, or in no orbital, as between the atoms. Most metals' empty p shells aren't projected on, so their neighbours' counts and shares take in part of that weight.", "These states are calculated without spin–orbit coupling, which would split In 5p and Ta 5d.", "The remaining notes are on the crystal's structure and ground state.", "The gap in r²SCAN is typically 20 to 30% too narrow, by our tests."], "caution": "The crystal's structure or ground state is in some doubt; see the notes after the results.", "structure": {"cell": {"a": 6.339, "b": 7.514, "c": 12.391}, "sites": [["In", "4c", 0.0558, 0.25, 0.4648], ["Ta", "4a", 0, 0, 0], ["Ta", "8d", 0.1963, 0.0025, 0.7121], ["O", "4c", 0.1457, 0.25, 0.6578], ["O", "4c", 0.2988, 0.25, 0.2011], ["O", "4c", 0.4096, 0.25, 0.4719], ["O", "8d", 0.0077, 0.0522, 0.8424], ["O", "8d", 0.1099, 0.0399, 0.3338], ["O", "8d", 0.2043, 0.5498, 0.5358]], "relaxed_in": "r²SCAN", "starting_structure": "a calculated one from the Alexandria database"}, "values": {"filled_shells": {"In 5s": {"electrons_per_atom": 0.5, "centre_eV": -5.47, "lower_mark_eV": -6.8, "upper_mark_eV": -2.6}, "In 5p": {"electrons_per_atom": 0.6, "centre_eV": -4.05, "lower_mark_eV": -5.9, "upper_mark_eV": -1.9}, "Ta 5d": {"electrons_per_atom": 2.3, "centre_eV": -4.52, "lower_mark_eV": -6.2, "upper_mark_eV": -2.1}, "O 2p": {"electrons_per_atom": 4.9, "centre_eV": -3.08, "lower_mark_eV": -5.7, "upper_mark_eV": -1.0}}, "shares_within_0.3_eV_of_the_valence_band_top_percent": {"O 2p": 96, "Ta 5d": 2, "the rest": 1}, "shares_within_0.3_eV_of_the_conduction_band_bottom_percent": {"Ta 5d": 52, "In 5s": 31, "O 2p": 12, "In 5p": 1, "the rest": 4}, "shares_of_the_highest_filled_state_percent": {"O 2p": 98, "Ta 5d": 1, "the rest": 1}, "shares_of_the_lowest_empty_state_percent": {"In 5s": 43, "Ta 5d": 40, "O 2p": 12, "In 5p": 2, "the rest": 3}}, "ground_state": {"method": "r²SCAN", "program": "our DFT code", "energy_above_hull_meV_per_atom": 91, "magnetic_order": "none"}, "notes_on_the_results": {"notes": ["The remaining notes are on the crystal's structure and ground state.", "Another structure of this formula, one from the Materials Project in space group P2_1/m, lies 36 meV per atom below the crystal."]}, "run_times": {"this_property": ["Our DFT code, r²SCAN single point with density of states (52 atoms, 48 k-points, 360-point k-mesh for the density of states): 1.7 min on 16 vCPUs (AMD EPYC)."]}}